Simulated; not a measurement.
{"material": "amorphous Ga₂₀S₄₄Se₃₆", "nominal_atomic_percent": {"Ga": 20.0, "S": 44.0, "Se": 36.0}, "how_its_cells_were_made": "A learned potential (a NEP) cooled 6 melts of about 100 atoms (starting temperature 1200 K) at 0.7 K/ps, under 0.3 GPa, and another, PET-MAD, annealed them. VASP, in r²SCAN+rVV10 without spin, then relaxed each glass's atoms and volume at 0 K. The melts were cooled under a load, which was chosen to bring six trial glasses near their measured densities. So fast a quench leaves more disorder than a real glass has, and the composition may really crystallise or unmix.", "cells": 6, "density": {"method": "The volume that VASP's r²SCAN+rVV10 gave after the learned potential's quench.", "known_error": "It was about 4% under the measured density in 32 chalcogenide glasses and films.", "g_per_cm3": 3.52}, "thermal_conductivity": {"method": "Calculated by the harmonic theory of Allen and Feldman, in r²SCAN+rVV10 without spin, by our plane-wave PAW DFT code. That relaxed each cell's atoms again at its volume, to 0.003 eV/Å, and found its force constants by perturbation theory, at 420 eV and Γ. They were interpolated to 4×4×4 wavevectors. The long-ranged forces of the Born charges are left out in every cell, and the levels there are smeared by 0.05 eV. A mode's diffusivity sums its couplings to the others by the heat flux, and we gave that sum's delta function a Gaussian's standard deviation of 0.49 to 0.52 meV, which is four spacings of the lower half of the modes. The modes have Bose–Einstein statistics, and the structure is frozen at every temperature. Anharmonicity, the long free paths of sound waves, any electrons' heat and a film's interfaces are left out.", "known_error": "It usually reads low, and it failed its check on changes. For about 35 chalcogenide glasses and films at room temperature, it gave a median of about 0.75 of the measured value, and 0.6 to 1.15 for eight in ten. Most bulk selenides read about 0.7, as did Ge₂Sb₂Te₅, the best-measured film, while one laboratory's films and two Te-rich glasses mostly read high. It followed the changes among bulk Ge–Ga–Se glasses, but among like tellurides it did worse than assuming none. Other temperatures are unchecked, and many such glasses soften or crystallise below 600 K.", "numerical_tests": "In tests on about ten chalcogenide cells, another k-point moved the value at 300 K by up to 4%, and the recommended 500 eV by about 1% at most. Leaving out the Born charges' forces lowered it by 2 to 6%. VASP's force constants, with our own sum, gave 7% more in one cell. Twice the atoms moved GeSe₂'s by −1 ± 3%.", "at_300_k_w_per_m_k": 0.164, "its_standard_error_over_the_cells": 0.002, "by_cell_at_300_k_w_per_m_k": {"1": 0.167, "2": 0.172, "3": 0.163, "4": 0.159, "5": 0.164, "6": 0.156}, "thermal_diffusivity_at_300_k_mm2_per_s": 0.115, "by_temperature_w_per_m_k": {"100 K": 0.145, "150 K": 0.155, "200 K": 0.16, "250 K": 0.162, "300 K": 0.164, "400 K": 0.165, "500 K": 0.166, "600 K": 0.166}, "notes_on_the_results": {"cautions": ["Cell 3: Its response to a field was very uneven, or off by over 10% by the program's estimate, so it was run again without the field."]}}, "minimum_thermal_conductivity": {"method": "Cahill and Pohl's formula, for comparison, with the speeds of sound from Voigt's averages of VASP's r²SCAN+rVV10 elastic constants. For those a learned potential proposed how the ions follow a strain.", "known_error": "It reads high. For about 35 chalcogenides, the value at 300 K was a median 1.3 times the measured one, and 1.1 to 2.1 for eight in ten. Such cells' Young's moduli average about 14% under the measured ones, so the speeds are probably a little low.", "longitudinal_and_transverse_speeds_km_per_s": [2.64, 1.45], "at_300_k_w_per_m_k": 0.34, "at_high_temperature_w_per_m_k": 0.35}, "thermodynamics": {"method": "Our harmonic sums over the same r²SCAN+rVV10 modes of our DFT code, at constant volume.", "known_error": "They weren't checked against measurements. They leave out anharmonicity, expansion, the glass transition and the configurational entropy.", "heat_capacity_j_per_g_k": {"100 K": 0.262, "150 K": 0.328, "200 K": 0.367, "250 K": 0.389, "300 K": 0.404, "400 K": 0.419, "500 K": 0.427, "600 K": 0.431}, "vibrational_entropy_at_300_k_j_per_k_and_mole_of_atoms": 35.8, "zero_point_energy_mev_per_atom": 34.9}, "vibrations": {"method": "Our sums over the same harmonic r²SCAN+rVV10 modes and Allen–Feldman diffusivities of our DFT code, with the cells pooled. A participation ratio is 1 where all atoms share a mode's energy equally.", "known_error": "They weren't checked against measurements. In four cells of various glasses, VASP's wavenumbers agreed within about 5 cm⁻¹ (root mean square). So small a cell describes the lowest band poorly, and overstates a localised mode's participation ratio.", "columns": ["per cent of the modes", "their mean diffusivity in mm²/s", "per cent of the conductivity at 300 K", "their mean participation ratio at Γ"], "by_wavenumber_per_cm": {"0 to 50": [12.1, 0.328, 37.7, 0.33], "50 to 100": [20.7, 0.187, 36.4, 0.42], "100 to 150": [17.0, 0.112, 17.6, 0.35], "150 to 200": [8.6, 0.039, 3.0, 0.16], "200 to 250": [8.8, 0.017, 1.3, 0.1], "250 to 300": [8.5, 0.016, 1.1, 0.08], "300 to 350": [10.1, 0.02, 1.6, 0.1], "350 to 400": [9.3, 0.018, 1.2, 0.08], "400 to 450": [2.5, 0.005, 0.1, 0.04], "450 to 500": [1.4, 0.0, 0.0, 0.02], "500 to 550": [0.7, 0.0, 0.0, 0.02], "550 to 600": [0.1, 0.0, 0.0, 0.02]}}, "run_times": ["r²SCAN+rVV10 relaxation, perturbation theory and Allen–Feldman sums in our DFT code, 6 runs (100 atoms): 2,112 to 2,698 s each on 16 vCPUs (AMD EPYC).", "r²SCAN+rVV10 relaxation, perturbation theory with a field and Allen–Feldman sums in our DFT code (100 atoms): 2,652 s on 16 vCPUs (AMD EPYC)."]}